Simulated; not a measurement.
{"formula": "AgCd2GaSe4", "space_group": "I-42m", "property": "lattice thermal conductivity", "of": {"temperature_K": 300}, "method": {"name": "the phonons' Boltzmann equation with three-phonon, four-phonon and isotope scattering, and wave-like tunnelling between branches, on forces from r²SCAN+rVV10", "program": "The DFT code, phono3py 4.13 and FourPhonon 1.3, with our own scripts for the force constants", "known_error": "In our test of r²SCAN near 300 K on 44 crystals that are bonded in three dimensions, it lay typically 13% above single crystals' measured values and 50% above polycrystals', and one in ten was off by a factor of 2."}, "notes": ["The crystal is taken as perfectly ordered, and any mixing of its elements on one kind of site, as in a solid solution, would usually lower the conductivity, and greatly if their masses differ widely.", "The conductivity is a mean over directions, for the perfect lattice as it is at 0 K, whether or not that survives to this temperature.", "The force constants were fitted to the forces in 140 randomly displaced supercells, with Born charges found by perturbation theory with r²SCAN.", "The strongest bonds set the cubic forces' share, which says little of a loosely held atom.", "The carriers' medians are weighted by the heat that each mode carries, and that of the free path needn't be the product of the other two. These medians follow whichever modes still carry the heat, so more scattering can raise them.", "Branches are counted from the lowest at each wavevector.", "The phonons' mesh has 1,210 wavevectors, and a listed mode's share of the heat is that of all its equivalent wavevectors together. The modes nearest Γ also stand for the longer waves that the mesh misses, so their shares, and those of the lowest frequencies, depend on the mesh. The four-phonon rates are sampled at random, so the lifetime and share of a mode that is scattered mostly that way can be far off.", "Tunnelling between branches is in the conductivity, and is left out of the shares of the heat and of the medians.", "The grains' walls are taken to scatter every phonon. The values by axis within one grain have the bulk crystal's tunnelling.", "Wavevectors q are in the reciprocal axes of the conventional cell.", "The remaining notes are on the crystal's structure and ground state.", "r²SCAN+rVV10 puts Cu's and Ag's filled d levels too high, so such a compound's gap is typically 0.6 to 1.1 eV too narrow, and can close."], "structure": {"cell": {"a": 6.053, "c": 11.533}, "sites": [["Ag", "2a", 0, 0, 0], ["Cd", "4d", 0, 0.5, 0.25], ["Ga", "2b", 0, 0, 0.5], ["Se", "8i", 0.2334, 0.2334, 0.383]], "relaxed_in": "r²SCAN+rVV10", "starting_structure": "a calculated one from the Alexandria database"}, "values": {"conductivity_W_per_m_K": 1.6, "conductivity_by_axis_W_per_m_K": {"a": 1.6, "b": 1.6, "c": 1.6}, "isotopically_pure_conductivity_W_per_m_K": 1.6, "conductivity_in_100_nm_grains_W_per_m_K": 0.98, "conductivity_by_axis_within_one_100_nm_grain_W_per_m_K": {"a": 1.0, "b": 1.0, "c": 0.94}, "frequency_below_which_heat_is_carried_in_100_nm_grains_cm-1": {"50%": 31, "90%": 89}, "percent_of_heat_by_the_lowest_three_branches_in_100_nm_grains": 56, "lattice_thermal_diffusivity_mm2_per_s": 1.0, "isochoric_heat_capacity_MJ_per_m3_K": 1.5, "heat_carriers": {"median_free_path_nm": 51, "median_speed_km_per_s": 1.7, "median_lifetime_ps": 33, "percent_of_heat_capacity_that_carries_half_the_heat": 0.48}, "frequency_below_which_heat_is_carried_cm-1": {"50%": 20, "90%": 70}, "percent_of_heat_by_frequency_cm-1": {"0 to 10": 15, "10 to 20": 36, "20 to 30": 16, "30 to 40": 7, "40 to 50": 7, "50 to 60": 6, "60 to 70": 3, "70 to 80": 2, "80 to 90": 3, "90 to 100": 2, "over 100": 4}, "percent_of_heat_by_branch": {"1": 31, "2": 27, "3": 13, "4": 2, "5": 6, "6": 6, "7 to 24": 15}, "modes_that_carry_the_most_heat": [{"branch": 2, "at": "q = (1/11, 0, 0)", "equivalent_wavevectors": 4, "frequency_cm-1": 9, "speed_km_per_s": 1.8, "lifetime_ps": 220, "percent_of_heat": 5.5}, {"branch": 1, "at": "q = (1/11, 0, 0)", "equivalent_wavevectors": 4, "frequency_cm-1": 9, "speed_km_per_s": 1.8, "lifetime_ps": 170, "percent_of_heat": 4.3}, {"branch": 1, "at": "q = (1/11, 0, 1/5)", "equivalent_wavevectors": 8, "frequency_cm-1": 10, "speed_km_per_s": 1.2, "lifetime_ps": 170, "percent_of_heat": 3.9}, {"branch": 3, "at": "q = (0, 0, 1/5)", "equivalent_wavevectors": 2, "frequency_cm-1": 20, "speed_km_per_s": 3.3, "lifetime_ps": 75, "percent_of_heat": 3.9}, {"branch": 3, "at": "q = (1/11, 0, 0)", "equivalent_wavevectors": 4, "frequency_cm-1": 18, "speed_km_per_s": 3.5, "lifetime_ps": 41, "percent_of_heat": 3.9}, {"branch": 2, "at": "q = (1/11, 0, 1/5)", "equivalent_wavevectors": 8, "frequency_cm-1": 17, "speed_km_per_s": 1.9, "lifetime_ps": 60, "percent_of_heat": 3.3}, {"branch": 1, "at": "q = (2/11, 1/11, 1/5)", "equivalent_wavevectors": 16, "frequency_cm-1": 18, "speed_km_per_s": 1.7, "lifetime_ps": 48, "percent_of_heat": 2.8}, {"branch": 2, "at": "q = (1/11, 1/11, 0)", "equivalent_wavevectors": 4, "frequency_cm-1": 15, "speed_km_per_s": 2.0, "lifetime_ps": 99, "percent_of_heat": 2.6}], "heat_capacity_weighted_anharmonic_linewidth_percent_of_frequency": 3.8, "cubic_forces_at_classical_thermal_displacements_percent_of_harmonic": 23, "four_phonon_percent_of_heat_carrying_phonons_scattering": 32, "tunnelling_percent_of_conductivity": 7}, "ground_state": {"method": "r²SCAN+rVV10", "program": "dft", "energy_above_hull_meV_per_atom": 2, "magnetic_order": "none"}, "notes_on_the_results": {"notes": ["The conductivity would be 59% higher without four-phonon scattering, and unchanged in the relaxation-time approximation.", "Our own correction for the longest sound waves, which phono3py's mesh samples poorly, gives 15% of the conductivity.", "Tunnelling isn't calculated again for the mean values without four-phonon scattering, with one isotope of each element and in grains, but is held at 0.11 W/(m K).", "By the fitted force constants, the lowest optical mode at Γ is 29 cm⁻¹, moving the atoms mostly perpendicular to c, with 39% of its kinetic energy on Ag, 30% on Cd and 30% on Se; and the lowest mode of the waves that double the cell, at q = (1/2, 1/2, 0), is 29 cm⁻¹, with 35% of its kinetic energy on Se, 34% on Cd and 31% on Ag. Under 40 cm⁻¹ the fit can be off by tens of cm⁻¹, and can hide a weak instability.", "A separate calculation of its harmonic spectrum, by frozen waves, found no imaginary mode at its own wavevectors."]}, "run_times": {"this_property": ["Drawing of randomly displaced supercells: 1 s on 4 vCPUs (AMD EPYC).", "r²SCAN+rVV10 single point, 116 runs: from 8 s (32 atoms, 9 k-points) to 45 s (40 atoms, 2×2×2 k-mesh) on 16 vCPUs, summing to 31 min.", "r²SCAN+rVV10 single point, 28 runs (24 atoms): from 19 s (9 k-points) to 30 s (12 k-points) on 4 vCPUs (AMD EPYC), summing to 11 min.", "r²SCAN DFPT permittivity and Born charges with their ground state (8 atoms, 5×5×5 k-mesh, further k-points of its own for the field's response): 40 s on 16 vCPUs (AMD EPYC).", "phono3py and FourPhonon, phonon Boltzmann transport with three-phonon scattering and randomly sampled four-phonon processes, after a fit of force constants to given forces (8 atoms, 1,210 three-phonon q-points): 2.2 min on 16 vCPUs (AMD EPYC).", "Together these used 9.8 vCPU-hours."]}}